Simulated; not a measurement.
{"formula": "GaAl7O12", "space_group": "R-3", "property": "point defect", "of": {"defect": "Mg on Al's site", "site": ["Al", "18f", 0.0017, 0.5011, 0.1475]}, "method": {"name": "HSE06 supercell at one k-point, with the atoms relaxed from where r²SCAN left them after a search in PBEsol, and corrected for its size, with r²SCAN's changes of energy in a larger supercell of 160 atoms", "program": "VASP 6.6.1, with our DFT code for the band gap and the permittivities, and pydefect 0.10.1 for the correction", "known_error": "Only two deep acceptors' levels were checked, which were 0.06 and 0.13 eV deeper than measured; it binds localised holes less deeply than our study in r²SCAN, by up to 2 eV in the widest gaps; those tests had no larger supercell and no relaxation in the hybrid."}, "notes": ["This Mg has no valence electron left to give once the defect's charge is −1, so at +1 the further holes are on the host's atoms, some of which may have formed a new bond. Only the nearest neighbours are listed, so longer bonds may be left out. An element's sites are numbered in the order in which the structure lists them.", "The remaining notes are on the crystal's structure and ground state.", "The gap in r²SCAN is typically 20 to 30% too narrow, by our tests."], "caution": "Some of these results are doubtful; see the notes after them.", "values": {"host_band_gap_eV": 7.45, "stable_charges": [1, 0, -1], "further_charges_may_be_stable": true, "transition_levels": [{"charges": "+1/0", "above_valence_band_eV": 0.55, "below_conduction_band_eV": 6.9}, {"charges": "0/-1", "above_valence_band_eV": 0.75, "below_conduction_band_eV": 6.7}], "capture_of_a_carrier": {"charge_before": 0, "captures": "electron", "zero_phonon_line_eV": 6.7, "relaxation_energy_eV": 1.42, "mean_phonon_energy_meV": 73, "huang_rhys_factor": 19.3, "classical_barrier_to_nonradiative_capture_eV": 4.92, "emission_peak_if_radiative_eV": 5.28, "emission_width_at_300_K_eV": 0.81}}, "structure": {"cell": {"a": 9.575, "c": 13.056}, "sites": [["Ga", "6c", 0, 0, 0.1435], ["Al", "6c", 0, 0, 0.3511], ["Al", "18f", 0.0017, 0.5011, 0.1475], ["Al", "18f", 0.0024, 0.5004, 0.3514], ["O", "18f", 0.0005, 0.347, 0.7513], ["O", "18f", 0.0025, 0.1565, 0.2523], ["O", "18f", 0.0138, 0.179, 0.5833], ["O", "18f", 0.0139, 0.8276, 0.0815]], "relaxed_in": "r²SCAN", "starting_structure": "an ordered model of a disordered alloy, made by putting other elements into a structure from the Materials Project or the Crystallography Open Database and relaxing it with the learned potential PET-OMat"}, "ground_state": {"method": "r²SCAN", "program": "our DFT code", "energy_above_hull_meV_per_atom": 8, "magnetic_order": "none"}, "notes_on_the_results": {"notes": ["Charges from +1 to −1 were calculated, in a supercell of 80 atoms whose images lie 9.6 Å apart. There, at one mean-value k-point, away from Γ, VASP relaxed 82 defect structures with PBEsol, and then, with r²SCAN, the best at each charge that the defect held. A relaxation stops, often at its first step in the second functional, once it is predicted to gain under 4 meV more in the first or 8 meV in the second, and that gain is counted. One that runs out of steps may have up to 50 meV left. The size correction (after Kumagai and Oba) uses a static permittivity of 9.6 to 12.0 by axis. Each of three sites of Al had its own search through the charges. The numbers here are for the site Al2, on which the defect costs least in r²SCAN, to within 0.05 eV, at a charge of 0.", "VASP then relaxed the perfect cell and three of the defect's structures in HSE06, on the same lattice. The perfect cell's atoms moved by up to 0.01 Å, which gained 0.01 eV, and the defect's structures were given the same moves beforehand. The valence-band top is the perfect cell's highest level, moved by r²SCAN's step from its k-point to the true top. The gap of 7.45 eV is HSE06's by our DFT code on r²SCAN's structure, plus the 0.05 eV by which relaxing widened it at the cell's k-point.", "With r²SCAN, VASP also relaxed the states that are stable or nearly so in a larger supercell, of 160 atoms whose images lie 11.9 Å apart, and corrected them likewise. That changed their energies by −0.01 eV at 0 and −0.03 eV at −1. HSE06 wasn't run in that cell, and its energies at those charges are given the same changes.", "As the Fermi level rises through the gap, the defect's charge goes from +1 to 0, then −1. (+1/0) lies 0.55 eV above the valence-band top and 6.90 eV below the conduction-band bottom. (0/−1) lies 0.75 eV above the valence-band top and 6.70 eV below the conduction-band bottom.", "Counting from the valence-band top, the study from r²SCAN's energies, in HSE06's gap of 7.40 eV on r²SCAN's structure, has (0/−1) at 1.58 eV. That study's energy at a charge of 0 isn't plain r²SCAN's, whose self-interaction tends to spread a carrier. The trapped hole's energy is taken from its orbital, as calculated in the same structure without that carrier.", "At a charge of −1, it has 6 O at 1.95 to 2.11 Å, where Al had 6 O at 1.86 to 1.99 Å. At a charge of 0, with one unpaired electron and 71% of the atoms' spin on one O, it has 6 O at 1.91 to 2.28 Å, where Al had 6 O at 1.86 to 1.99 Å. At a charge of +1, it has 6 O at 1.86 to 2.20 Å, where Al had 6 O at 1.86 to 1.99 Å, and one O atom has moved 0.8 Å off its site.", "The defect's own relaxation in HSE06 gained 0.04 eV at +1, 0.02 eV at 0 and 0.00 eV at −1. With self-interaction taken out, the study in r²SCAN traps a hole 1.58 eV from the valence-band top, at a charge of 0. Methods can differ by half an eV or more on such a carrier, even on one structure.", "At a charge of 0 the defect can capture an electron from the conduction-band bottom, which frees 6.70 eV. The atoms then move, by 1.6 amu^½ Å in mass-weighted distance, and give 1.42 eV to phonons, so the emission peaks at 5.28 eV. Of that relaxation, 0.44 eV is the correction for the cell's size, mostly for the ions' polarisation beyond it. The motion and its forces are only those within the cell. By the forces that set off that motion, the phonons' mean energy is 73 meV, and so the Huang–Rhys factor is 19. That makes the band 0.76 eV wide at half its height in the cold, and 0.81 eV at 300 K. The two states' parabolas cross 4.9 eV up, which is the classical barrier to capture without light. Any error in HSE06's gap passes into these energies. Stiff modes rule the phonons' mean energy, so the Huang–Rhys factor is a lower bound. In our one test, HSE06 put the emission of C in GaN 0.6 eV too low.", "The levels on the other sites are only for information, and are from r²SCAN's energies in the first supercell, counted from HSE06's valence-band top. On Al3 it costs 0.06 eV more in mid-gap, and has (0/−1) at 1.62 eV. On Al1 it costs 0.10 eV more in mid-gap, and has (0/−1) at 1.55 eV.", "No starting structure put a second hole into the first one's distortion, so a state with two may lie lower than any here, which would deepen its level or add one.", "The charge 0 is stable by only 0.10 eV, which is within this method's error, so it may not be stable at all. In the study in r²SCAN, the last hole at a charge of +1 is bound hardly more deeply, if at all, than one that traps itself in the perfect crystal, which gains 0.85 eV with its self-interaction avoided. So it may belong or pass to the host, and that charge may not be stable. HSE06 often makes so wide a gap too narrow, by a few tenths of an eV or, in the widest, by over 2 eV, so levels may lie further from one edge or both than is given, and one just inside the true gap may be missed."]}, "run_times": {"this_property": ["Our DFT code, r²SCAN single point (40 atoms, 32 k-points): 21 s on 4 vCPUs (AMD EPYC 7R32).", "Our DFT code, HSE06 single point with band energies (40 atoms, 3×3×3 k-mesh, bands at 4 k-points): 71 s on 16 vCPUs (AMD EPYC 9R45).", "Our DFT code, r²SCAN single point with band energies (40 atoms, 54 k-points, bands at 4 k-points): 31 s on 4 vCPUs (AMD EPYC 7R43).", "Our DFT code, r²SCAN DFPT Γ-point phonons, permittivity and Born charges with their ground state (40 atoms, 32 k-points, further k-points of its own for the field's response): 69 s on 16 vCPUs (AMD EPYC).", "pydefect, finite-size charge corrections, 106 runs: 2 to 3 s each on 4 vCPUs, summing to 3.8 min.", "Its runs, timed or not, include those on the perfect crystal, and the semilocal search for the defect's structures."]}}